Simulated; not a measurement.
{"formula": "TaNb4Zn", "space_group": "P4/mmm", "property": "optical response and colour of a metal", "method": {"name": "r²SCAN", "program": "dft", "known_error": "In our tests on 21 metals, its reflectance near 633 nm missed the measured one by 4 percentage points in the median, but by 19 to 28 in copper, TiN and AuAl₂, and in an earlier test by 38 in VN."}, "notes": ["The spectrum is that of independent particles, without local fields or spin–orbit coupling. The free electrons' damping isn't calculated, but taken as 0.1 eV. The transitions between bands are smeared by 0.1 eV, and their lifetimes, which would smooth peaks and dips, are left out.", "A reflectance is a flat surface's at normal incidence, and the colour is that of its mirror reflection in daylight. They and ε are means over polarisations. The film is free-standing and has that mean ε, and the sunlight is AM1.5G. The sphere is far smaller than the wavelength, and a value for a range is a mean over photon energy.", "The lowest plasmon is taken as the first energy at which ε₁ rises through zero with an ε₂ under 2, or under 5 if that zero is sharp. The strongest peak of energy loss can lie far higher. Over 8 eV ε₁ often grazes zero, so the plasmon can be many eV wide, and another zero could have counted. Its energy hasn't been tested against measurement."], "structure": {"cell": {"a": 3.361, "c": 9.198}, "sites": [["Ta", "1a", 0, 0, 0], ["Nb", "2g", 0, 0, 0.3425], ["Nb", "2h", 0.5, 0.5, 0.1763], ["Zn", "1d", 0.5, 0.5, 0.5]], "relaxed_in": "r²SCAN", "starting_structure": "a calculated one from the Alexandria database"}, "values": {"unscreened_plasma_energy_of_free_electrons_eV": 5.45, "least_unscreened_plasma_energy_over_polarisations_eV": 4.17, "polarisation_of_plasmon_and_onset": "across c", "lowest_plasmon_eV": 20.03, "interband_onset_eV": null, "reflectance_percent": {"450 nm": 54, "550 nm": 60, "633 nm": 61, "650 nm": 62}, "permittivity_at_633_nm": {"ε1": -5.9, "ε2": 23}, "interband_ε2": {"0.5 eV": 86, "0.75 eV": 69, "1 eV": 50, "1.25 eV": 38, "1.5 eV": 36, "2 eV": 23, "3 eV": 18, "5 eV": 15}, "plasmonic_quality_−ε1/ε2_at_633_nm": 0.25, "colour_CIELAB": {"L*": 81, "a*": -1, "b*": 5, "C*": 5}, "sunlight_absorbed_by_an_opaque_piece_percent": 34, "daylight_through_a_10_nm_film_percent": 19, "width_of_hyperbolic_range_eV": 0.0, "absorption_of_a_small_sphere_in_water_um2_per_um3": {"400 to 700 nm": 13, "700 to 1350 nm": 3.6}, "mean_interband_ε2_from_800_to_2500_nm": 53}, "ground_state": {"method": "r²SCAN", "program": "dft", "energy_above_hull_meV_per_atom": 36, "magnetic_order": "none"}, "notes_on_the_results": {"notes": ["The free electrons' plasma energy is 5.45 eV (6.0 across c and 4.2 along c). The plasmon is given for light polarised across c, where the crystal conducts best. That polarisation's ε₁ first rises through zero at 2.81 eV, but with an ε₂ of 16 that is too damped to count as a plasmon. The lowest zero that is sharp, or has little loss, is the plasmon at 20.03 eV.", "Up to 8 eV, the mean ε₂ of the transitions between bands has a local peak of 17 at 4.7 eV. For light polarised across c, the ε₂ of the transitions between bands is already over 1 at 0.3 eV, the lowest energy that is looked at, so no onset is given. A clear window, in which it stays under 1 just above the plasmon, is looked for only where the plasmon lies under 5 eV.", "At 633 nm, depending on the polarisation, it reflects 60% across c and 63% along c, a contrast of 3 points.", "The absorption of a small sphere of it in water has no strong, clear peak between 0.5 and 5 eV, but rises to 35 μm² per μm³ by 5 eV. The sphere's plasmon needs ε₁ near −3.5 and a small ε₂.", "From 4.12 eV to 4.34 eV, ε₁ is negative for one polarisation and positive for another, and that is the widest of several such stretches. But to count as hyperbolic it has to be larger in size than ε₂ in both, and no such range is 0.05 eV wide. Within that stretch it comes nearest at 4.24 eV, where ε is −0.79 + 13i across c and 0.90 + 14i along c."]}, "run_times": {"this_property": ["r²SCAN single point with independent-particle optics (6 atoms, 588 k-points, 147-point k-mesh for the optics, 97 bands, k·p interpolation between the k-points): 56 s on 4 vCPUs (AMD EPYC)."]}}